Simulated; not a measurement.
{"formula": "Ni5SiAs", "space_group": "P4/mmm", "property": "relaxed structure and formation energy", "method": {"name": "r²SCAN", "program": "dft", "known_error": "On alloys and other crystals with few anions or none in our tests, it missed measured formation enthalpies by 0.05 eV per atom and volumes by 1.5% on average. Its competing phases and elements may have used any of our builds. Put on one zero, their energies agreed within 0.13 meV per atom in nine of ten, but about one magnetic run in fifty ended in another state."}, "notes": ["A learned potential took the relaxation's first steps, and DFT finished it. No distortion of lower symmetry was looked for, except any that an order of spins or orbitals brings, so the crystal may be unstable against one.", "The hull is built from a list of measured and predicted phases of these elements, in the same method. Most of those were relaxed by a learned potential and then loosely by DFT, which in a few left the potential's cell as it was.", "In our tests the cohesive energies of 22 transition metals missed by 0.4 eV per atom on average, and a compound carries its elements' errors in proportion.", "The states at the Fermi level are averaged over about 0.1 eV.", "A label such as Ni1 counts that element's sites, in the structure's order.", "The formation energy is relative to ferromagnetic fcc Ni, diamond Si and black As (not its usual form).", "Our list of phases has no other structure of this formula, so none was compared."], "structure": {"cell": {"a": 3.581, "c": 6.318}, "sites": [["Ni", "1a", 0, 0, 0], ["Ni", "4i", 0, 0.5, 0.2606], ["Si", "1c", 0.5, 0.5, 0], ["As", "1b", 0, 0, 0.5]], "relaxed_in": "r²SCAN", "before_relaxation": {"source": "a calculated one from the Alexandria database", "space_group": "P4/mmm", "cell": {"a": 3.624, "c": 6.374}, "sites": [["Ni", "1a", 0, 0, 0], ["Ni", "4i", 0, 0.5, 0.2612], ["Si", "1c", 0.5, 0.5, 0], ["As", "1b", 0, 0, 0.5]]}}, "values": {"formation_energy_eV_per_atom": -0.343, "energy_above_hull_meV_per_atom": 15, "cohesive_energy_eV_per_atom": 4.74, "band_gap_eV": 0.0, "states_at_fermi_level_per_eV_per_atom": 0.56, "unenhanced_sommerfeld_coefficient_mJ_per_K2_per_mol_of_atoms": 1.33, "density_g_per_cm3": 8.13, "volume_Å3_per_atom": 11.57, "magnetic_order": "none", "dimensions_of_bonding": 3, "is_polar": false, "nearest_neighbours_Å": {"Ni–As": 2.34, "Ni–Ni": 2.43, "Ni–Si": 2.43}, "neighbours": {"Ni1": "8 Ni at 2.43 Å and 4 Si at 2.53 Å [cuboctahedron]", "Ni2": "2 As at 2.34 Å, 7 Ni (2 at 2.43, 4 at 2.53 and 1 at 3.03 Å) and 2 Si at 2.43 Å", "Si": "12 Ni (8 at 2.43 and 4 at 2.53 Å) [cuboctahedron]", "As": "8 Ni at 2.34 Å [AsNi₈ cube]"}, "shortest_distances_of_other_pairs_Å": {"Si–Si": 3.58}, "lowest_mixture_of_other_formulas": [{"formula": "Ni3Si", "space_group": "Pm-3m", "share_of_atoms": 0.571, "formation_energy_eV_per_atom": -0.437, "structure_is_from": "the Materials Project"}, {"formula": "Ni12As5", "space_group": "I4/m", "share_of_atoms": 0.296, "formation_energy_eV_per_atom": -0.224, "structure_is_by_analogy": true}, {"formula": "Ni11As8", "space_group": "P4_12_12", "share_of_atoms": 0.132, "formation_energy_eV_per_atom": -0.309, "structure_is_from": "the Materials Project"}], "energy_above_that_mixture_meV_per_atom": 15}, "notes_on_the_results": {"notes": ["The relaxed crystal is itself among the listed phases, one from Alexandria.", "No lower state came from starting with parallel spins."]}, "run_times": {"relaxation_and_ground_state": ["The learned potential PET-OMat, first guess at the structure, which DFT may not use (7 atoms): 8 s on 4 vCPUs (AMD EPYC).", "r²SCAN single point, 5 runs (7 atoms): from 9 s (384 k-points, light settings) to 18 s (384 k-points, spin-polarised, light settings) on 4 vCPUs (Intel Xeon), summing to 75 s.", "r²SCAN relaxation (7 atoms, 486 k-points, 5 steps): 19 s on 4 vCPUs (Intel Xeon).", "r²SCAN single point with band energies (7 atoms, 512 k-points, bands at 242 k-points): 27 s on 4 vCPUs (Intel Xeon).", "Together these used 8.6 vCPU-minutes."]}}